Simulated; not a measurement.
{"material": "amorphous Mo₇₇Cu₂₃", "nominal_atomic_percent": {"Cu": 23.0, "Mo": 77.0}, "how_its_cells_were_made": "The learned potential PET-MAD-S 1.6 cooled 6 melts of about 100 atoms (starting temperature 1800 to 2100 K) at 14 to 51 K/ps, with its pressure corrected to DFT's, to 45% of their starting temperature, and then to 300 K in a few ps. VASP, in r²SCAN at one k-point, without spin, then relaxed each glass's atoms and volume at 0 K. So fast a quench leaves more disorder than a real glass has, and the composition may really crystallise or unmix.", "cell": "Number 5 of 6. One cell's values scatter about the glass's.", "atoms_in_the_cell": {"Cu": 22, "Mo": 75}, "structure": {"method": "A learned potential's quench, relaxed in r²SCAN by VASP.", "cubic_cell_side_angstrom": 11.357, "positions_angstrom": {"Cu": [[5.2, 1.13, 2.44], [6.39, 4.33, 5.21], [2.48, 4.08, 3.86], [2.37, 5.68, 11.09], [2.43, 8.01, 8.72], [8.67, 3.42, 5.48], [1.18, 7.82, 10.69], [9.71, 2.03, 3.5], [2.77, 10.36, 8.47], [0.46, 9.78, 9.18], [3.19, 3.51, 1.49], [10.01, 7.79, 10.82], [2.92, 1.28, 0.7], [2.09, 10.16, 11.05], [3.95, 0.54, 10.02], [7.69, 4.94, 7.24], [7.33, 3.93, 10.23], [5.94, 11.19, 0.46], [11.24, 5.8, 11.27], [8.43, 5.88, 5.26], [8.1, 10.17, 0.28], [7.74, 0.69, 1.86]], "Mo": [[10.27, 1.32, 0.74], [6.41, 5.51, 0.96], [3.02, 3.1, 9.6], [0.89, 2.34, 2.5], [8.79, 5.74, 0.5], [4.28, 2.61, 5.13], [8.05, 3.07, 1.18], [10.56, 7.03, 5.78], [1.56, 6.46, 6.62], [5.87, 1.96, 9.11], [1.26, 5.43, 2.05], [6.79, 9.89, 3.1], [10.0, 1.51, 6.27], [0.92, 5.24, 8.99], [2.79, 8.14, 1.54], [1.09, 9.11, 6.52], [5.24, 4.01, 7.56], [3.96, 5.93, 2.24], [6.62, 10.46, 9.41], [4.41, 7.05, 10.77], [10.06, 3.45, 10.24], [9.89, 9.81, 6.62], [8.62, 2.85, 8.19], [4.97, 10.94, 4.64], [8.31, 8.36, 4.66], [0.47, 2.74, 8.26], [7.96, 0.3, 7.62], [5.73, 8.28, 1.35], [6.64, 9.55, 6.18], [10.42, 3.96, 1.72], [10.14, 0.56, 9.08], [10.93, 7.55, 8.31], [2.37, 4.05, 6.76], [0.14, 0.09, 4.55], [5.56, 2.38, 0.29], [5.05, 11.03, 7.47], [4.08, 5.65, 5.12], [3.67, 8.51, 6.23], [6.38, 1.75, 6.33], [7.29, 7.9, 10.53], [0.71, 0.24, 7.37], [8.38, 11.32, 4.78], [1.13, 2.31, 5.37], [10.04, 6.39, 3.11], [2.3, 9.59, 3.88], [1.73, 6.89, 4.05], [8.11, 7.63, 7.54], [0.12, 8.18, 1.68], [6.99, 2.04, 3.88], [2.73, 11.3, 5.83], [1.03, 1.0, 10.19], [2.86, 1.14, 3.39], [5.22, 8.31, 8.39], [4.45, 9.45, 10.57], [10.51, 4.69, 7.04], [5.31, 3.86, 2.9], [8.04, 1.32, 10.51], [8.14, 4.47, 3.16], [10.88, 8.98, 4.03], [6.45, 6.02, 9.15], [9.05, 9.4, 9.1], [11.18, 4.45, 4.5], [9.27, 5.75, 9.2], [1.09, 10.98, 1.93], [3.35, 1.73, 7.57], [5.97, 6.76, 6.27], [3.73, 5.9, 8.16], [4.61, 8.22, 3.85], [9.68, 10.58, 2.49], [4.7, 4.51, 10.74], [8.67, 8.13, 1.79], [6.53, 6.58, 3.51], [10.7, 10.17, 0.14], [1.1, 3.39, 11.33], [3.92, 10.34, 1.82]]}}, "density": {"method": "The volume that VASP's r²SCAN gave after the learned potential's quench.", "known_error": "Against 31 measured amorphous metals it was 3% high on average, and its root-mean-square error in a change was 9%.", "g_per_cm3": 9.74}, "resistivity": {"method": "Calculated by the Kubo–Greenwood formula, in r²SCAN without spin, by our plane-wave PAW DFT code, at 500 eV on a shifted 3×3×3 mesh. The formula's delta function is broadened to a half-width of 0.1 eV at 1/e of its height. The conductivity is averaged over the axes. The structure is VASP's relaxed one, with no thermal motion, so the temperature enters only by the Fermi function. Spin–orbit coupling, localisation beyond the cell, and a real sample's impurities, voids and surfaces are left out.", "known_error": "It narrowly missed our bar on 93 measured amorphous metals with under 40% of Mn, Fe and Co. It was about 10% low on average, and the root-mean-square error of the logarithm was 26% (32% among films), against 53% for one constant. By a split made afterwards, the 71 that are based on transition metals give 21% against 28%, with 83% of clearly different pairs in the right order, where our bar is 85%. All ten that measure over 300 µΩ cm came out at 0.4 to 0.7 of that. Only one of the 93 held nitrogen, and none was a boride or phosphide of an early transition metal.", "at_300_k_microohm_cm": 107.0, "at_other_broadenings_microohm_cm": {"0.05 eV": 107.0, "0.2 eV": 110.0, "0.4 eV": 109.0}, "notes_on_the_results": {"cautions": ["Among the checked alloys that were calculated at 100 to 200 µΩ cm, one constant did as well as this method (22%), so a small difference from another such alloy may not be real."]}}, "density_of_states": {"method": "Our sums over the same levels, in r²SCAN without spin, by our plane-wave PAW DFT code, each broadened by exp(−x²/s²) with s = 0.15 eV, and counting both spins.", "known_error": "It wasn't checked against measurements. A measured Sommerfeld coefficient is larger than the bare one, by the electrons' coupling to vibrations and spins.", "at_the_fermi_level_per_ev_and_atom": 0.76}, "run_times": ["r²SCAN ground state and Kubo–Greenwood sums in our DFT code (97 atoms): 297 s on 16 vCPUs (AMD EPYC)."]}